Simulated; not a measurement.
{"reaction": "[TaO(C₆H₄O₂)(OH)₂(H₂O)]⁻ + C₆H₆O₂ ⇌ [Ta(C₆H₄O₂)₂(OH)₂]⁻ + 2 H₂O", "what": "Exchange of hydroxide, oxide or water for C₆H₆O₂, to give Ta(V) with 2 × catecholate, at a net charge of −1", "ligand": {"name": "catecholate", "as_a_neutral_molecule": "C₆H₆O₂", "SMILES_without_its_movable_protons,_and_with_its_donors_numbered": "[O-:1]c1ccccc1[O-:2]"}, "about": "An equilibrium in water at 25 °C and infinite dilution, of the sort that decides what wet etches, cleans and polishes dissolve and keep in solution. A complex here has one central atom, and is given in its lowest form found, with whatever number of bound waters that has. Ions and ligands are crossed to fill series, so many of these species would really precipitate, polymerise or react further, or form too slowly to be seen, and none of that is considered.", "series": ["Exchange of hydroxide, oxide or water for C₆H₆O₂, to give M(V) with 2 × catecholate, at a net charge of −1", "Exchange of hydroxide, oxide or water for L, with a charge of 0, to give Ta(V) with 2 × L, at a net charge of −1", "Exchange of hydroxide, oxide or water for C₆H₆O₂, to give Ta(V) with n × catecholate, at a net charge of −1", "Exchange of hydroxide, oxide or water for C₆H₆O₂, to give Ta(V) with 2 × catecholate, at a net charge of q"], "method": {"solvent": "There are two models of the water, both inside a continuum. The fuller one gives each solute 12 explicit outer waters, beyond any that are bound to its centre. The other has no outer waters. The continuum has no hydrogen bonds, and hydrates small or highly charged ions too weakly, so without outer waters a reaction that neutralises charge is often too favourable by many powers of ten.", "structures": "The learned potential OrbMol-v2, with a cheap continuum and corrections from DFT, searched the number of bound waters, the donors, the protons' places, the shape and the conformation. The lowest forms were then relaxed in B3LYP-D4 by PySCF, in C-PCM water with SMD's radii, with def2-SVP on H to F, def2-TZVP on heavier atoms (less the main groups' f functions), and diffuse functions on N, chalcogens and halogens. They were ranked by their free energy in ωB97M-V, the main method, less 8 kJ/mol for each bound water, which is our estimate of its gain from outer waters. The lowest was given outer waters, as were any close second and any likely form with one or two more bound waters, which may last only among outer ones. The lowest of those was then taken, by that method and the potential's vibrations, or by DFT's own where those were in doubt. It's used in every method. The model with no outer waters uses the form from which that cluster was begun, which needn't be its own lowest. Except under its clusters, a species is described below as it is with no outer waters.", "outer_waters": "The learned potential searched about 250 arrangements of the outer waters on that form, and B3LYP-D4 relaxed the whole of the likeliest cluster in which the solute keeps its protons and ligands. Its vibrations are from one-sided differences of DFT's forces, less the potential's estimate of their anharmonic error. A solute X has the chemical potential of X(H₂O)₁₂, less that of (H₂O)₁₂ at a twelfth of the liquid's concentration. One minimum so stands for the liquid's many arrangements. Bound waters may come off as it relaxes, which leaves more than 12 outer ones, and those further ones are subtracted at water's own chemical potential. The solute's conformation isn't searched again among the waters, so it may keep an inner hydrogen bond that they would really open. A free ligand, or an ion with only water's ligands, usually has the mean of two or three independent searches. Any CCSD(T) value with outer waters is ωB97M-V's, plus what CCSD(T) changes in the reaction without them, in which each proton is for this counted as H₃O⁺ less H₂O. There is none if a species has another form among the waters.", "free_energies": "All methods share the terms for nuclear motion: a rigid rotor with B3LYP-D4's unscaled harmonic vibrations, from differences of its forces, with Grimme's free-rotor entropy for modes under about 100 cm⁻¹. Small imaginary wavenumbers, which waters' nearly free turns often give, count as real. The terms include the spin's multiplicity and the symmetry number, which for a complex and its clusters is that of its donors on the nearest ideal polyhedron, halved if it's chiral and its ligand isn't. A linear complex has the whole molecule's, if that is larger. Other forms, conformers and orbital degeneracy aren't counted. Solutes are at 1 mol/L, and water is the pure liquid.", "stand_ins": "So it searched again, with a closed-shell element standing in for the centre, for the forms and outer waters of [TaO(C₆H₄O₂)(OH)₂(H₂O)]⁻, and for the forms and outer waters of [Ta(C₆H₄O₂)₂(OH)₂]⁻. DFT relaxed both results with the real element, and the second was taken if it was clearly lower or a new form.", "energies": "Final energies are single points by PySCF, in the def2-TZVPD basis with density fitting, in SMD's continuum of water at 25 °C, with SMD18's radii for Br and I and at least 2 Å for each metal. Elements past Kr have def2's scalar-relativistic core potentials, and there is no other relativity, no spin–orbit coupling and no counterpoise correction. The second continuum is C-PCM, with 1.2 times the van der Waals radii (1.32 Å for H, and at least 2.4 Å for metals) and no surface tensions. The values in a vacuum are on the same structures. There most ions with two or more negative charges don't bind their last electrons, which only the basis holds in.", "water": "With outer waters, a water molecule's chemical potential is the step from (H₂O)₁₂ to (H₂O)₁₃, by the means of about 16 searches of each. Without them, it's that of one molecule in the continuum, at 55.34 mol/L.", "properties": "Charges, spins and Wiberg's bond orders are of ωB97M-V's orbitals in SMD, in intrinsic atomic orbitals that are built on the free atoms' Hartree–Fock orbitals. The frontier levels are that calculation's too, where the lowest empty one is often a diffuse state, and the dipole is about the centre of mass.", "tests": "Of 464 species that were searched again with twice the starts, 13 came out over 14 kJ/mol lower with outer waters, which is 2.5 powers of ten in a constant, and 13 as much higher. The largest fall was 25 kJ/mol. Of 925 searches of outer waters on ions that had several, 1 ended over 25 kJ/mol above their middle one, or the lower of two. Such a stray is left out, but wouldn't be noticed in a complex with a ligand, which nearly always has only one. In 189 reactions with no outer waters, ωB97M-V/def2-QZVPPD was 2.9 kJ/mol from the main method on average (4.2% of their free energies' mean size). In 189 reactions with no outer waters, ωB97M-V by Psi4 was 0.9 kJ/mol from the main method on average (1.3% of their free energies' mean size).", "runs": "The runs below include those on rival forms, whose warnings needn't apply to the forms that are used."}, "results": [{"model": "with 12 outer waters", "equation": "[TaO(C₆H₄O₂)(OH)₂(H₂O)]⁻ + C₆H₆O₂ ⇌ [Ta(C₆H₄O₂)₂(OH)₂]⁻ + 2 H₂O", "known_error": "We found too few measured constants of this sort to check it. As a rough guide, this is the check of our binding constants. Against 553 binding constants that were measured, or follow from measured constants, ωB97M-V's values with 12 outer waters were 2.5 powers of ten off on average (50% of their mean size), with a mean error of +1.8.", "scatter": "Independent searches of one solute's outer waters scatter by about 6 kJ/mol, which here is a standard deviation of about 1.5 in the value.", "log₁₀ K of exchange": {"ωB97M-V": 5.8, "PBE0-D3(BJ)": 8.0, "r²SCAN-D4": 6.8}, "agreement": "The 3 methods agree in sign, and span 2.2, or 38% of ωB97M-V's value. They share the structures and the model of the water, whose errors aren't in that spread."}, {"model": "with no outer waters", "equation": "[TaO(C₆H₄O₂)(OH)₂(H₂O)]⁻ + C₆H₆O₂ ⇌ [Ta(C₆H₄O₂)₂(OH)₂]⁻ + 2 H₂O", "known_error": "We found too few measured constants of this sort to check it. As a rough guide, this is the check of our binding constants. Against 553 binding constants that were measured, or follow from measured constants, ωB97M-V's values with no outer waters were 9.3 powers of ten off on average (185% of their mean size), with a mean error of +9.3.", "log₁₀ K of exchange": {"ωB97M-V": 7.5, "PBE0-D3(BJ)": 8.2, "r²SCAN-D4": 8.3, "LC-ωPBE-D3(BJ)": 8.1}, "agreement": "The 4 methods agree in sign, and span 0.8, or 11% of ωB97M-V's value. They share the structures and the model of the water, whose errors aren't in that spread.", "in_another_continuum": {"ωB97M-V in C-PCM": 9.6}}], "free_energy's_parts_kJ_per_mol": {"ωB97M-V energy in a vacuum": -104.6, "ωB97M-V SMD solvation": 71.7, "B3LYP-D4 nuclear motion, with spin and symmetry": -9.9, "total with no outer waters": -42.9, "ωB97M-V change to the model with outer waters": 10.0, "total with 12 outer waters": -32.9}, "species": [{"species": "[TaO(C₆H₄O₂)(OH)₂(H₂O)]⁻", "spin": "singlet", "coordination_number": 6, "shape": "distorted octahedral", "opposite_each_other": ["H₂O and O", "OH and phenolic O of C₆H₄O₂", "OH and phenolic O of C₆H₄O₂"], "bonds_to_the_centre": [{"donor": "phenolic O of C₆H₄O₂", "B3LYP-D4_lengths_Å": [2.074, 2.074], "ωB97M-V_bond_orders": [0.57, 0.57]}, {"donor": "O", "B3LYP-D4_lengths_Å": [1.782], "ωB97M-V_bond_orders": [1.64]}, {"donor": "OH", "B3LYP-D4_lengths_Å": [1.978, 1.978], "ωB97M-V_bond_orders": [0.79, 0.79]}, {"donor": "H₂O", "B3LYP-D4_lengths_Å": [2.492], "ωB97M-V_bond_orders": [0.17]}], "ωB97M-V_charges_e": {"Ta": 1.87, "C₆H₄O₂": -1.21, "O": -0.85, "H₂O": 0.11, "OH, on average": -0.47}, "most_positive_proton": {"on": "O", "ωB97M-V_charge_e": 0.427, "B3LYP-D4_bond_length_Å": 0.971}, "ωB97M-V_levels_eV": {"highest filled": -7.656, "lowest empty": 0.801}, "ωB97M-V_dipole_D": 12.88, "ωB97M-V_SMD_solvation_energy_kJ_per_mol": -323.0, "B3LYP-D4_zero_point_energy_kJ_per_mol": 365.2, "symmetry_number": 1, "searched": {"relaxations by the learned potential": 1056, "constitutions ranked by DFT": 96, "forms that DFT began to relax": 26}, "other_forms": [{"form": "[Ta(C₆H₄O₂)(OH)₄]⁻", "spin": "singlet", "shape": "octahedral", "donors": {"phenolic O of C₆H₄O₂": 2, "OH": 4}, "free_energy_above_it_with_no_outer_waters_kJ_per_mol": {"ωB97M-V": -3.0, "PBE0-D3(BJ)": -1.3, "r²SCAN-D4": -3.5, "LC-ωPBE-D3(BJ)": -4.1}}, {"form": "[TaO(C₆H₄O₂)(OH)₂]⁻", "spin": "singlet", "shape": "square pyramidal", "donors": {"phenolic O of C₆H₄O₂": 2, "OH": 2, "O": 1}, "free_energy_above_it_with_no_outer_waters_kJ_per_mol": {"ωB97M-V": 8.4, "PBE0-D3(BJ)": 1.7, "r²SCAN-D4": 8.3, "LC-ωPBE-D3(BJ)": 4.7}}], "forms_compared_with_outer_waters": {"about": "Each is from its own search, and as DFT left it. Their free energies are by ωB97M-V and the learned potential's vibrations, and are unsure by about 10 kJ/mol. ", "forms": [{"form": "[TaO(C₆H₄O₂)(OH)₂(H₂O)]⁻", "spin": "singlet", "shape": "octahedral", "donors": {"phenolic O of C₆H₄O₂": 2, "O": 1, "H₂O": 1, "OH": 2}, "free_energy_kJ_per_mol": 0}, {"form": "[Ta(C₆H₄O₂)(OH)₄]⁻", "spin": "singlet", "shape": "octahedral", "donors": {"phenolic O of C₆H₄O₂": 2, "OH": 4}, "free_energy_kJ_per_mol": 5}]}, "its_clusters_with_outer_waters": [{"hydrogen_bonds_given_to_the_outer_waters": 4, "hydrogen_bonds_taken_from_them": 6, "ωB97M-V_charge_on_them_e": -0.13, "B3LYP-D4_bonds_to_the_centre_Å": {"phenolic O of C₆H₄O₂": [2.085, 2.099], "O": [1.794], "OH": [1.962, 1.962], "H₂O": [2.405]}, "ωB97M-V_chemical_potential_less_that_with_no_outer_waters_kJ_per_mol": -15.2}]}, {"species": "C₆H₆O₂", "spin": "singlet", "the_ligands'_movable_protons_are_on": {"phenolic O": 2}, "most_positive_proton": {"on": "O", "ωB97M-V_charge_e": 0.426, "B3LYP-D4_bond_length_Å": 0.97}, "ωB97M-V_most_negative_donor's_charge_e": -0.57, "ωB97M-V_levels_eV": {"highest filled": -8.312, "lowest empty": 1.026}, "ωB97M-V_dipole_D": 3.54, "ωB97M-V_SMD_solvation_energy_kJ_per_mol": -33.1, "B3LYP-D4_zero_point_energy_kJ_per_mol": 284.4, "symmetry_number": 1, "searched": {"relaxations by the learned potential": 132, "constitutions ranked by DFT": 1, "forms that DFT began to relax": 2}, "its_clusters_with_outer_waters": [{"hydrogen_bonds_given_to_the_outer_waters": 2, "hydrogen_bonds_taken_from_them": 3, "ωB97M-V_charge_on_them_e": 0.05, "ωB97M-V_chemical_potential_less_that_with_no_outer_waters_kJ_per_mol": 5.6}, {"hydrogen_bonds_given_to_the_outer_waters": 2, "hydrogen_bonds_taken_from_them": 3, "ωB97M-V_charge_on_them_e": 0.03, "ωB97M-V_chemical_potential_less_that_with_no_outer_waters_kJ_per_mol": 10.7}, {"hydrogen_bonds_given_to_the_outer_waters": 2, "hydrogen_bonds_taken_from_them": 3, "ωB97M-V_charge_on_them_e": 0.04, "ωB97M-V_chemical_potential_less_that_with_no_outer_waters_kJ_per_mol": 4.7}]}, {"species": "[Ta(C₆H₄O₂)₂(OH)₂]⁻", "spin": "singlet", "coordination_number": 6, "shape": "distorted octahedral", "opposite_each_other": ["OH and phenolic O of C₆H₄O₂", "OH and phenolic O of C₆H₄O₂", "phenolic O of C₆H₄O₂ and phenolic O of C₆H₄O₂"], "bonds_to_the_centre": [{"donor": "phenolic O of C₆H₄O₂", "B3LYP-D4_lengths_Å": [2.04, 2.041, 2.044, 2.046], "ωB97M-V_bond_orders": [0.66, 0.66, 0.64, 0.64]}, {"donor": "OH", "B3LYP-D4_lengths_Å": [1.946, 1.948], "ωB97M-V_bond_orders": [0.88, 0.88]}], "ωB97M-V_charges_e": {"Ta": 1.97, "C₆H₄O₂, on average": -1.08, "OH, on average": -0.4}, "most_positive_proton": {"on": "O", "ωB97M-V_charge_e": 0.414, "B3LYP-D4_bond_length_Å": 0.968}, "ωB97M-V_levels_eV": {"highest filled": -7.738, "lowest empty": 0.827}, "ωB97M-V_dipole_D": 0.69, "ωB97M-V_SMD_solvation_energy_kJ_per_mol": -222.7, "B3LYP-D4_zero_point_energy_kJ_per_mol": 522.3, "symmetry_number": 1.0, "searched": {"relaxations by the learned potential": 528, "constitutions ranked by DFT": 52, "forms that DFT began to relax": 18}, "other_forms": [{"form": "[Ta(C₆H₄O₂)(C₆H₅O₂)(OH)₃]⁻", "spin": "singlet", "shape": "octahedral", "donors": {"phenolic O of C₆H₅O₂": 1, "phenolic O of C₆H₄O₂": 2, "OH": 3}, "the_ligands'_movable_protons_are_on": {"phenolic O": 1}, "free_energy_above_it_with_no_outer_waters_kJ_per_mol": {"ωB97M-V": 25.7, "PBE0-D3(BJ)": 26.6, "r²SCAN-D4": 25.8, "LC-ωPBE-D3(BJ)": 26.6}}, {"form": "[Ta(C₆H₄O₂)₂(OH)₂(H₂O)]⁻", "spin": "singlet", "shape": "pentagonal bipyramidal", "donors": {"phenolic O of C₆H₄O₂": 4, "OH": 2, "H₂O": 1}, "free_energy_above_it_with_no_outer_waters_kJ_per_mol": {"ωB97M-V": 26.5, "PBE0-D3(BJ)": 34.1, "r²SCAN-D4": 27.7, "LC-ωPBE-D3(BJ)": 32.1}}], "B3LYP-D4_harmonic_wavenumbers_cm⁻¹": "76i 25 39 67 108 114 154 184 197 207 230 233 237 250 263 270 287 340 357 456 463 465 478 526 542 571 577 581 582 605 608 610 615 637 678 760 760 764 765 828 839 877 877 878 881 952 952 994 994 1033 1033 1106 1106 1144 1145 1217 1221 1278 1282 1284 1290 1379 1380 1481 1482 1508 1511 1632 1633 1634 1635 3174 3174 3183 3183 3191 3191 3198 3198 3825 3827", "B3LYP-D4_atoms_Å": "Ta 0.000 0.000 0.000; O -1.914 0.123 -0.707; C -2.394 1.333 -1.053; C -3.687 1.600 -1.500; C -4.032 2.924 -1.823; C -3.096 3.957 -1.699; C -1.791 3.689 -1.249; C -1.447 2.377 -0.930; O -0.235 1.967 -0.495; H -4.411 0.787 -1.593; H -5.043 3.145 -2.173; H -3.377 4.982 -1.953; H -1.051 4.486 -1.148; O -0.739 0.322 1.880; C -1.109 -0.743 2.615; C -1.676 -0.700 3.888; C -2.006 -1.909 4.524; C -1.771 -3.135 3.894; C -1.199 -3.182 2.611; C -0.871 -1.984 1.978; O -0.312 -1.870 0.753; H -1.856 0.263 4.372; H -2.451 -1.886 5.522; H -2.033 -4.068 4.400; H -1.011 -4.133 2.107; O 1.799 0.539 0.510; O 0.623 -0.939 -1.589; H 0.314 -1.792 -1.926; H 2.092 1.415 0.798", "its_clusters_with_outer_waters": [{"hydrogen_bonds_given_to_the_outer_waters": 2, "hydrogen_bonds_taken_from_them": 7, "ωB97M-V_charge_on_them_e": -0.24, "B3LYP-D4_bonds_to_the_centre_Å": {"phenolic O of C₆H₄O₂": [2.029, 2.037, 2.065, 2.078], "OH": [1.92, 1.937]}, "ωB97M-V_chemical_potential_less_that_with_no_outer_waters_kJ_per_mol": -16.3}], "the_first_cluster's_B3LYP-D4_atoms_Å": "Ta 0.000 0.000 0.000; O -1.910 -0.152 -0.804; C -2.486 0.980 -1.257; C -3.788 1.095 -1.741; C -4.243 2.353 -2.169; C -3.409 3.474 -2.111; C -2.095 3.362 -1.624; C -1.644 2.113 -1.205; O -0.407 1.856 -0.710; H -4.435 0.215 -1.778; H -5.263 2.453 -2.549; H -3.777 4.447 -2.444; H -1.432 4.228 -1.571; O -0.955 0.437 1.778; C -1.344 -0.591 2.558; C -2.062 -0.486 3.748; C -2.390 -1.660 4.445; C -2.005 -2.914 3.957; C -1.282 -3.022 2.757; C -0.956 -1.858 2.067; O -0.260 -1.807 0.904; H -2.358 0.497 4.120; H -2.953 -1.590 5.378; H -2.269 -3.819 4.509; H -0.977 -3.994 2.363; O 1.660 0.696 0.714; O 0.782 -0.951 -1.473; H 0.492 -1.823 -1.871; H 1.742 1.289 1.521; O 0.598 4.359 1.844; H -0.297 3.943 1.841; H 0.938 4.249 0.925; O 3.446 -0.716 -2.191; H 2.479 -0.769 -2.013; H 3.694 0.147 -1.795; O 1.280 -3.891 0.046; H 0.721 -3.182 0.450; H 1.214 -4.652 0.642; O 3.851 -2.800 -0.349; H 2.958 -3.200 -0.254; H 3.754 -2.108 -1.044; O 1.955 2.241 2.833; H 1.463 3.064 2.563; H 1.457 1.881 3.582; O -1.850 3.031 2.013; H -2.359 3.183 1.202; H -1.568 2.086 1.953; O -0.063 -3.329 -2.335; H 0.363 -3.774 -1.570; H -1.004 -3.203 -2.062; O -2.639 -2.675 -1.534; H -2.446 -1.749 -1.246; H -2.894 -3.140 -0.723; O 3.670 1.783 -0.800; H 4.438 1.655 -0.197; H 2.926 1.377 -0.295; O 5.586 1.015 1.102; H 4.998 0.253 1.344; H 6.380 0.610 0.722; O 1.533 3.818 -0.747; H 0.847 3.114 -0.814; H 2.377 3.326 -0.745; O 3.753 -0.948 1.693; H 3.850 -1.663 1.018; H 2.971 -0.445 1.380"}], "run_times": ["a search by a learned potential (OrbMol-v2, with a cheap continuum), with single points by B3LYP-D4 in C-PCM water in PySCF, 3 runs (3 to 27 atoms): 18 to 505 s each on 8 vCPUs (AMD EPYC, Intel Xeon).", "relaxation of the likeliest forms by B3LYP-D4 in C-PCM water, in PySCF, 6 runs (21 to 24 atoms): 135 to 743 s each on 8 vCPUs (AMD EPYC).", "a search by a learned potential (OrbMol-v2, with a cheap continuum), with single points and forces by B3LYP-D4 in C-PCM water in PySCF, 2 runs (27 atoms): 764 to 1,189 s each on 8 vCPUs (AMD EPYC).", "a search by a learned potential (OrbMol-v2, with a cheap continuum and a closed-shell stand-in for the centre), with single points by B3LYP-D4 in C-PCM water in PySCF (24 atoms): 475 s on 8 vCPUs (AMD EPYC).", "a search by a learned potential (OrbMol-v2, with a cheap continuum and a closed-shell stand-in for the centre), with single points and forces by B3LYP-D4 in C-PCM water in PySCF, 2 runs (27 atoms): 652 to 1,003 s each on 8 vCPUs (AMD EPYC).", "relaxation of the likeliest forms by B3LYP-D4 in C-PCM water, in PySCF, 2 runs (3 to 14 atoms): 17 to 51 s each on 4 vCPUs (AMD EPYC).", "vibrations by B3LYP-D4 in C-PCM water, in PySCF, 2 runs (3 to 14 atoms): 5 to 352 s each on 4 vCPUs (AMD EPYC).", "def2-TZVPD single points in PySCF, in four functionals in SMD water, and in ωB97M-V also in C-PCM and a vacuum, 10 runs (3 to 21 atoms): 11 to 1,129 s each on 4 vCPUs (AMD EPYC).", "def2-TZVPD single points in PySCF, in four functionals in SMD water, and in ωB97M-V also in C-PCM and a vacuum, 5 runs (24 to 29 atoms): 906 to 1,439 s each on 8 vCPUs (AMD EPYC, Intel Xeon).", "vibrations by B3LYP-D4 in C-PCM water, in PySCF, 4 runs (18 to 29 atoms): 354 to 1,959 s each on 16 vCPUs (AMD EPYC, Intel Xeon).", "a search for forms with more bound waters by a learned potential (OrbMol-v2, with a cheap continuum), with single points by B3LYP-D4 in C-PCM water in PySCF, 2 runs (24 to 32 atoms): 86 to 162 s each on 8 vCPUs (AMD EPYC).", "a search of outer waters by a learned potential (OrbMol-v2, with a cheap continuum), 6 runs (50 to 65 atoms): 992 to 2,226 s each on 32 vCPUs (AMD EPYC).", "relaxation with outer waters by B3LYP-D4 in C-PCM water, in PySCF, 7 runs (50 to 57 atoms): 470 to 1,087 s each on 16 vCPUs (AMD EPYC, Intel Xeon).", "a search of outer waters by a learned potential (OrbMol-v2, with a cheap continuum), with a closed-shell stand-in for the centre, 3 runs (57 to 65 atoms): 1,517 to 2,171 s each on 32 vCPUs (AMD EPYC).", "def2-TZVPD single points in PySCF, in three functionals in SMD water, 2 runs (57 atoms): 1,140 to 1,378 s each on 32 vCPUs (AMD EPYC, Intel Xeon).", "vibrations with outer waters by B3LYP-D4 in C-PCM water, in PySCF, 13 runs (50 to 65 atoms): 1,084 to 4,357 s each on 32 vCPUs (AMD EPYC, Intel Xeon).", "def2-TZVPD single points in PySCF, in three functionals in SMD water, 3 runs (50 atoms): 753 to 996 s each on 16 vCPUs (AMD EPYC, Intel Xeon).", "a search by a learned potential (OrbMol-v2, with a cheap continuum), with single points and forces by B3LYP-D4 in C-PCM water in PySCF (38 atoms): 1,308 s on 16 vCPUs (Intel Xeon).", "relaxation of the likeliest forms by B3LYP-D4 in C-PCM water, in PySCF, 2 runs (32 to 35 atoms): 1,345 to 1,479 s each on 16 vCPUs (AMD EPYC, Intel Xeon).", "a search by a learned potential (OrbMol-v2, with a cheap continuum and a closed-shell stand-in for the centre), with single points and forces by B3LYP-D4 in C-PCM water in PySCF (38 atoms): 1,197 s on 16 vCPUs (AMD EPYC).", "def2-TZVPD single points in PySCF, in four functionals in SMD water, and in ωB97M-V also in C-PCM and a vacuum, 2 runs (32 atoms): 994 to 1,350 s each on 16 vCPUs (AMD EPYC, Intel Xeon).", "vibrations by B3LYP-D4 in C-PCM water, in PySCF, 2 runs (32 atoms): 1,216 to 1,277 s each on 32 vCPUs (AMD EPYC).", "relaxation with outer waters by B3LYP-D4 in C-PCM water, in PySCF, 2 runs (65 atoms): 998 to 1,398 s each on 32 vCPUs (AMD EPYC, Intel Xeon).", "def2-TZVPD single points in PySCF, in three functionals in SMD water (65 atoms): 1,488 s on 60 vCPUs (Intel Xeon)."]}